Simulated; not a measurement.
{"formula": "NaMo6Se8", "space_group": "R-3", "property": "optical response and colour of a metal", "method": {"name": "r²SCAN", "program": "dft", "known_error": "In our tests on 21 metals, its reflectance near 633 nm missed the measured one by 4 percentage points in the median, but by 19 to 28 in copper, TiN and AuAl₂, and in an earlier test by 38 in VN."}, "notes": ["The spectrum is that of independent particles, without local fields or spin–orbit coupling. The free electrons' damping isn't calculated, but taken as 0.1 eV. The transitions between bands are smeared by 0.1 eV, and their lifetimes, which would smooth peaks and dips, are left out.", "A reflectance is a flat surface's at normal incidence, and the colour is that of its mirror reflection in daylight. They and ε are means over polarisations. The film is free-standing and has that mean ε, and the sunlight is AM1.5G. The sphere is far smaller than the wavelength, and a value for a range is a mean over photon energy. The dip is the lowest clear local minimum from 390 to 750 nm, and its place is only rough.", "The lowest plasmon is taken as the first energy at which ε₁ rises through zero with an ε₂ under 2, or under 5 if that zero is sharp. The strongest peak of energy loss can lie far higher. Over 8 eV ε₁ often grazes zero, so the plasmon can be many eV wide, and another zero could have counted. Its energy hasn't been tested against measurement."], "structure": {"cell": {"a": 9.705, "c": 11.82}, "sites": [["Na", "3a", 0, 0, 0], ["Mo", "18f", 0.0142, 0.1646, 0.406], ["Se", "6c", 0, 0, 0.2365], ["Se", "18f", -0.0088, 0.6262, 0.7491]], "relaxed_in": "r²SCAN", "starting_structure": "a measured one from the Crystallography Open Database"}, "values": {"unscreened_plasma_energy_of_free_electrons_eV": 1.37, "least_unscreened_plasma_energy_over_polarisations_eV": 1.1, "polarisation_of_plasmon_and_onset": "across c", "lowest_plasmon_eV": 21.29, "interband_onset_eV": null, "reflectance_percent": {"450 nm": 37, "550 nm": 41, "633 nm": 36, "650 nm": 36}, "permittivity_at_633_nm": {"ε1": 15, "ε2": 5.2}, "dip_in_reflectance": {"wavelength_nm": 460, "reflectance_percent": 36}, "interband_ε2": {"0.5 eV": 19, "0.75 eV": 12, "1 eV": 6.4, "1.25 eV": 4.5, "1.5 eV": 2.9, "2 eV": 5.5, "3 eV": 12, "5 eV": 12}, "colour_CIELAB": {"L*": 69, "a*": -3, "b*": 3, "C*": 4}, "sunlight_absorbed_by_an_opaque_piece_percent": 64, "daylight_through_a_10_nm_film_percent": 35, "width_of_hyperbolic_range_eV": 0.0, "absorption_of_a_small_sphere_in_water_um2_per_um3": {"400 to 700 nm": 7.0, "700 to 1350 nm": 3.4}, "mean_interband_ε2_from_800_to_2500_nm": 8.2}, "ground_state": {"method": "r²SCAN", "program": "dft", "energy_above_hull_meV_per_atom": 20, "magnetic_order": "none"}, "notes_on_the_results": {"notes": ["The free electrons' plasma energy is 1.37 eV (1.5 across c and 1.1 along c). The plasmon is given for light polarised across c, where the crystal conducts best. That polarisation's ε₁ first rises through zero at 0.23 eV, but with an ε₂ of 45 that is too damped to count as a plasmon. The lowest zero that is sharp, or has little loss, is the plasmon at 21.29 eV.", "Up to 8 eV, the mean ε₂ of the transitions between bands has a local peak of 15 at 3.6 eV. For light polarised across c, the ε₂ of the transitions between bands is already over 1 at 0.3 eV, the lowest energy that is looked at, so no onset is given. A clear window, in which it stays under 1 just above the plasmon, is looked for only where the plasmon lies under 5 eV.", "Between 0.5 and 5 eV, a small sphere of it in water absorbs with its most prominent peak at 0.94 eV, where its cross-section for each volume is 5.7 μm² per μm³ and ε is 5.0 + 8.7i for the polarisation that absorbs most. By 5 eV that cross-section has risen further, to 41. The sphere's plasmon needs ε₁ near −3.5 and a small ε₂.", "From 4.78 eV to 4.90 eV, ε₁ is negative for one polarisation and positive for another. But to count as hyperbolic it has to be larger in size than ε₂ in both, and no such range is 0.05 eV wide. Within that stretch it comes nearest at 4.84 eV, where ε is 0.78 + 14i across c and −0.35 + 13i along c."]}, "run_times": {"this_property": ["r²SCAN single point with independent-particle optics (15 atoms, 196 k-points, 98-point k-mesh for the optics, 232 bands, k·p interpolation between the k-points): 50 s on 16 vCPUs (AMD EPYC)."]}}